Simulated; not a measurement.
{"material": "Sr(001) on Ni₂Si(101) (Co₂Si structure)", "family": "metal films on silicides and a germanide", "design": {"metal": "Sr(001)", "substrate": "Ni2Si(101)"}, "interface": "Sr(001) on Ni₂Si(101) (Co₂Si structure)", "metal_structure": "fcc", "model": "A clean film on a clean face, at 0 K. It is strained to a common cell with at least six of its atoms to a layer, and never to a smaller one or a multiple of that, even where the two lattices match, so it usually meets the face at many different sites. The work of adhesion is the work to part them, or twice the metal's surface energy if that is less. The contact angle follows from it by the Young–Dupré equation.", "method": "r²SCAN+rVV10 with PAW at 450 eV, in the DFT code. The learned potential PET-MAD searched for the face's reconstruction and the film's placing, and DFT relaxed the lowest that it found, with the ceramic's lower half held and the film's outer layers rigid. There is no dipole correction. Each material's crystal and surface energy, and an insulator's band edges, were calculated once beforehand, and aren't among this design's timed runs.", "check_against_measurements": {"summary": "No measurement of wetting was found for these crystals, so the values are unchecked. On insulating oxides and halides, the same method's changes were 0.73 J/m² off, against 0.84 for predicting none.", "properties": {}}, "warnings": ["To fit the cell, the film is strained by over 7% in one direction, far more than a thick film would hold. The work to part is that strained film's, while the metal's surface energy, which sets the contact angle and caps the work of adhesion, is the unstrained one."], "caution": "Some of these results are doubtful; see the notes after them.", "work_of_adhesion_J_per_m2": 0.84, "work_to_part_J_per_m2": 2.14, "work_to_part_before_sides_relax_J_per_m2": 2.5, "work_to_part_by_PET_MAD_J_per_m2": 1.9, "given_back_as_sides_relax_J_per_m2": {"film": 0.28, "ceramic": 0.08}, "contact_angle_degrees": 0, "metal_surface_energy_J_per_m2": 0.42, "ceramic_surface_energy_mean_of_both_faces_J_per_m2": 2.36, "first_layer_above_highest_ceramic_atom_angstrom": 1.91, "first_layer_to_nearest_ceramic_atom": {"Sr–Si": {"least_angstrom": 2.99, "mean_angstrom": 3.14, "film_atoms": 7, "film_atoms_near_the_least": 6, "near_means_within_angstrom": 0.35}, "Sr–Ni": {"least_angstrom": 2.88, "mean_angstrom": 3.02, "film_atoms": 7, "film_atoms_near_the_least": 7, "near_means_within_angstrom": 0.35}}, "in_the_top_angstrom_of_a_cell_of_the_bare_face": "2 Si and 3 Ni", "area_angstrom2": 126.3, "film_principal_strains": [0.0544, -0.0702], "angle_as_laid_between_film_shortest_in_plane_bond_and_face_shortest_repeat_degrees": 37.6, "k_mesh": [3, 2, 1], "crystals": ["Ni₂Si is indexed in Pnma, with a = 4.908 Å, b = 3.693 Å, c = 6.997 Å, as DFT relaxed it. It started from the Crystallography Open Database's entry 2310985, which PET-MAD relaxed first."], "structure_relaxed_by_PET_MAD": {"cell_angstrom": [[-8.547, 3.693, 0.0], [-8.547, -11.08, 0.0], [0.0, 0.0, 33.88]], "elements": ["Si", "Si", "Si", "Si", "Ni", "Ni", "Ni", "Ni", "Ni", "Ni", "Ni", "Ni", "Ni", "Ni", "Ni", "Ni", "Si", "Si", "Si", "Si", "Ni", "Ni", "Ni", "Ni", "Ni", "Ni", "Ni", "Ni", "Si", "Si", "Si", "Si", "Ni", "Ni", "Ni", "Ni", "Ni", "Ni", "Ni", "Ni", "Ni", "Ni", "Ni", "Ni", "Si", "Si", "Si", "Si", "Si", "Si", "Si", "Si", "Ni", "Ni", "Ni", "Ni", "Ni", "Ni", "Ni", "Ni", "Ni", "Ni", "Ni", "Ni", "Si", "Si", "Si", "Si", "Ni", "Ni", "Ni", "Ni", "Ni", "Ni", "Ni", "Ni", "Si", "Si", "Si", "Si", "Ni", "Ni", "Ni", "Ni", "Ni", "Ni", "Ni", "Ni", "Ni", "Ni", "Ni", "Ni", "Si", "Si", "Si", "Si", "Si", "Si", "Si", "Si", "Ni", "Ni", "Ni", "Ni", "Ni", "Ni", "Ni", "Ni", "Ni", "Ni", "Ni", "Ni", "Si", "Si", "Si", "Si", "Ni", "Ni", "Ni", "Ni", "Ni", "Ni", "Ni", "Ni", "Si", "Si", "Si", "Si", "Ni", "Ni", "Ni", "Ni", "Ni", "Ni", "Ni", "Ni", "Ni", "Ni", "Ni", "Ni", "Si", "Si", "Si", "Si", "Sr", "Sr", "Sr", "Sr", "Sr", "Sr", "Sr", "Sr", "Sr", "Sr", "Sr", "Sr", "Sr", "Sr", "Sr", "Sr", "Sr", "Sr", "Sr", "Sr", "Sr", "Sr", "Sr", "Sr", "Sr", "Sr", "Sr", "Sr"], "positions_angstrom": [[-13.112, -6.465, 5.5], [-13.112, -2.772, 5.5], [-4.565, 0.921, 5.5], [-4.565, -2.772, 5.5], [-11.5, -4.619, 5.728], [-11.5, -0.926, 5.728], [-11.5, -8.312, 5.728], [-2.954, -0.926, 5.728], [-15.352, -6.465, 6.047], [-6.806, -6.465, 6.047], [-6.806, 0.922, 6.047], [-6.806, -2.772, 6.047], [-8.905, -4.619, 5.968], [-8.905, -0.926, 5.968], [-8.905, -8.312, 5.968], [-8.905, 2.768, 5.968], [-10.161, -6.465, 5.98], [-10.161, -2.772, 5.98], [-10.161, -10.159, 5.98], [-10.161, 0.921, 5.98], [-13.711, -4.618, 6.659], [-5.164, -4.618, 6.659], [-13.711, -8.312, 6.659], [-5.164, -0.925, 6.659], [-12.012, -6.464, 7.516], [-12.012, -2.771, 7.516], [-3.466, 0.922, 7.516], [-3.466, -2.771, 7.516], [-7.253, -8.311, 7.457], [-7.253, -4.617, 7.457], [-7.253, 2.769, 7.457], [-7.253, -0.924, 7.457], [-8.615, -10.157, 7.761], [-8.615, -6.464, 7.761], [-8.615, 0.922, 7.761], [-8.615, -2.771, 7.761], [-10.418, -4.617, 7.993], [-10.418, -0.924, 7.993], [-10.418, -8.31, 7.993], [-1.872, -0.924, 7.993], [-14.488, -6.464, 8.396], [-5.942, -6.464, 8.396], [-5.942, 0.923, 8.396], [-5.942, -2.771, 8.396], [-12.705, -4.617, 8.668], [-4.159, -4.617, 8.668], [-12.705, -8.31, 8.668], [-4.159, -0.924, 8.668], [-10.197, -6.463, 9.381], [-10.197, -2.77, 9.381], [-10.197, -10.157, 9.381], [-10.197, 0.923, 9.381], [-8.43, -8.31, 9.55], [-8.43, -4.617, 9.55], [-8.43, 2.77, 9.55], [-8.43, -0.924, 9.55], [-12.505, -6.463, 10.061], [-12.505, -2.77, 10.061], [-3.958, 0.923, 10.061], [-3.958, -2.77, 10.061], [-14.437, -4.617, 10.109], [-5.89, -4.617, 10.109], [-14.437, -8.31, 10.109], [-5.89, -0.924, 10.109], [-15.794, -6.463, 10.306], [-7.248, -6.463, 10.306], [-7.248, 0.923, 10.306], [-7.248, -2.77, 10.306], [-10.872, -4.616, 10.574], [-10.872, -0.923, 10.574], [-10.872, -8.31, 10.574], [-2.325, -0.923, 10.574], [-9.244, -6.466, 11.461], [-9.252, -2.77, 11.464], [-9.244, -10.158, 11.458], [-9.254, 0.926, 11.461], [-12.83, -4.612, 11.788], [-4.302, -4.615, 11.759], [-12.837, -8.31, 11.779], [-4.29, -0.925, 11.788], [-14.201, -6.459, 11.948], [-5.657, -6.468, 11.952], [-5.66, 0.924, 11.959], [-5.661, -2.767, 11.956], [-7.588, -8.315, 11.978], [-7.585, -4.616, 11.971], [-7.589, 2.77, 11.977], [-7.598, -0.917, 11.967], [-11.62, -6.467, 12.429], [-11.636, -2.738, 12.445], [-3.074, 0.923, 12.43], [-3.094, -2.792, 12.447], [-9.886, -4.62, 12.685], [-9.897, -0.92, 12.698], [-9.889, -8.312, 12.684], [-1.347, -0.92, 12.684], [-15.989, -6.464, 13.371], [-7.459, -6.468, 13.356], [-7.482, 0.919, 13.361], [-7.482, -2.757, 13.349], [-14.223, -4.62, 13.695], [-5.66, -4.62, 13.676], [-14.223, -8.299, 13.682], [-5.706, -0.922, 13.68], [-9.752, -6.471, 14.084], [-9.773, -2.792, 14.077], [-9.736, -10.156, 14.074], [-9.781, 0.95, 14.076], [-11.652, -4.618, 14.163], [-11.558, -0.921, 14.291], [-11.636, -8.31, 14.186], [-3.098, -0.917, 14.186], [-12.917, -6.463, 14.575], [-12.915, -2.754, 14.554], [-4.388, 0.928, 14.543], [-4.374, -2.778, 14.537], [-8.073, -8.311, 14.573], [-8.071, -4.617, 14.54], [-8.076, 2.77, 14.568], [-8.161, -0.924, 14.554], [-14.984, -6.471, 15.436], [-6.437, -6.448, 15.412], [-6.448, 0.924, 15.41], [-6.454, -2.765, 15.398], [-10.017, -4.645, 15.762], [-10.055, -0.924, 16.109], [-10.019, -8.308, 15.811], [-1.476, -0.899, 15.822], [-11.296, -6.472, 16.197], [-11.294, -2.809, 16.154], [-2.744, 0.936, 16.125], [-2.768, -2.731, 16.169], [-13.294, -4.618, 16.057], [-4.779, -4.589, 16.046], [-13.314, -8.299, 16.046], [-4.793, -0.934, 16.031], [-8.688, -6.457, 16.384], [-8.694, -2.771, 16.34], [-8.687, -10.168, 16.395], [-8.697, 0.918, 16.303], [-7.03, -8.3, 16.662], [-7.109, -4.612, 16.671], [-7.065, 2.753, 16.69], [-7.121, -0.902, 16.636], [-13.706, -2.703, 18.399], [-17.935, -4.606, 18.79], [-21.934, -6.469, 18.36], [-22.458, -10.13, 18.454], [-18.423, -0.527, 18.724], [-13.879, -6.484, 18.559], [-18.113, -9.04, 18.795], [-10.188, -1.456, 22.128], [-13.694, -4.103, 22.294], [-17.285, -6.683, 22.344], [-20.966, -9.238, 22.299], [-16.092, -0.922, 22.217], [-19.936, -3.609, 22.238], [-23.583, -6.245, 22.209], [-13.118, -1.171, 25.347], [-16.781, -3.809, 25.347], [-20.444, -6.447, 25.347], [-24.107, -9.085, 25.347], [-19.223, -0.644, 25.347], [-14.339, -6.975, 25.347], [-18.002, -9.613, 25.347], [-10.066, -1.435, 28.38], [-13.729, -4.073, 28.38], [-17.392, -6.711, 28.38], [-21.054, -9.349, 28.38], [-16.171, -0.907, 28.38], [-19.833, -3.545, 28.38], [-23.496, -6.183, 28.38]]}, "structure_relaxed_by_DFT": {"cell_angstrom": [[-8.547, 3.693, 0.0], [-8.547, -11.08, 0.0], [0.0, 0.0, 33.88]], "elements": ["Si", "Si", "Si", "Si", "Ni", "Ni", "Ni", "Ni", "Ni", "Ni", "Ni", "Ni", "Ni", "Ni", "Ni", "Ni", "Si", "Si", "Si", "Si", "Ni", "Ni", "Ni", "Ni", "Ni", "Ni", "Ni", "Ni", "Si", "Si", "Si", "Si", "Ni", "Ni", "Ni", "Ni", "Ni", "Ni", "Ni", "Ni", "Ni", "Ni", "Ni", "Ni", "Si", "Si", "Si", "Si", "Si", "Si", "Si", "Si", "Ni", "Ni", "Ni", "Ni", "Ni", "Ni", "Ni", "Ni", "Ni", "Ni", "Ni", "Ni", "Si", "Si", "Si", "Si", "Ni", "Ni", "Ni", "Ni", "Ni", "Ni", "Ni", "Ni", "Si", "Si", "Si", "Si", "Ni", "Ni", "Ni", "Ni", "Ni", "Ni", "Ni", "Ni", "Ni", "Ni", "Ni", "Ni", "Si", "Si", "Si", "Si", "Si", "Si", "Si", "Si", "Ni", "Ni", "Ni", "Ni", "Ni", "Ni", "Ni", "Ni", "Ni", "Ni", "Ni", "Ni", "Si", "Si", "Si", "Si", "Ni", "Ni", "Ni", "Ni", "Ni", "Ni", "Ni", "Ni", "Si", "Si", "Si", "Si", "Ni", "Ni", "Ni", "Ni", "Ni", "Ni", "Ni", "Ni", "Ni", "Ni", "Ni", "Ni", "Si", "Si", "Si", "Si", "Sr", "Sr", "Sr", "Sr", "Sr", "Sr", "Sr", "Sr", "Sr", "Sr", "Sr", "Sr", "Sr", "Sr", "Sr", "Sr", "Sr", "Sr", "Sr", "Sr", "Sr", "Sr", "Sr", "Sr", "Sr", "Sr", "Sr", "Sr"], "positions_angstrom": [[-13.112, -6.465, 5.5], [-13.112, -2.772, 5.5], [-4.565, 0.921, 5.5], [-4.565, -2.772, 5.5], [-11.5, -4.619, 5.728], [-11.5, -0.926, 5.728], [-11.5, -8.312, 5.728], [-2.954, -0.926, 5.728], [-15.352, -6.465, 6.047], [-6.806, -6.465, 6.047], [-6.806, 0.922, 6.047], [-6.806, -2.772, 6.047], [-8.905, -4.619, 5.968], [-8.905, -0.926, 5.968], [-8.905, -8.312, 5.968], [-8.905, 2.768, 5.968], [-10.161, -6.465, 5.98], [-10.161, -2.772, 5.98], [-10.161, -10.159, 5.98], [-10.161, 0.921, 5.98], [-13.711, -4.618, 6.659], [-5.164, -4.618, 6.659], [-13.711, -8.312, 6.659], [-5.164, -0.925, 6.659], [-12.012, -6.464, 7.516], [-12.012, -2.771, 7.516], [-3.466, 0.922, 7.516], [-3.466, -2.771, 7.516], [-7.253, -8.311, 7.457], [-7.253, -4.617, 7.457], [-7.253, 2.769, 7.457], [-7.253, -0.924, 7.457], [-8.615, -10.157, 7.761], [-8.615, -6.464, 7.761], [-8.615, 0.922, 7.761], [-8.615, -2.771, 7.761], [-10.418, -4.617, 7.993], [-10.418, -0.924, 7.993], [-10.418, -8.31, 7.993], [-1.872, -0.924, 7.993], [-14.488, -6.464, 8.396], [-5.942, -6.464, 8.396], [-5.942, 0.923, 8.396], [-5.942, -2.771, 8.396], [-12.705, -4.617, 8.668], [-4.159, -4.617, 8.668], [-12.705, -8.31, 8.668], [-4.159, -0.924, 8.668], [-10.197, -6.463, 9.381], [-10.197, -2.77, 9.381], [-10.197, -10.157, 9.381], [-10.197, 0.923, 9.381], [-8.43, -8.31, 9.55], [-8.43, -4.617, 9.55], [-8.43, 2.77, 9.55], [-8.43, -0.924, 9.55], [-12.505, -6.463, 10.061], [-12.505, -2.77, 10.061], [-3.958, 0.923, 10.061], [-3.958, -2.77, 10.061], [-14.437, -4.617, 10.109], [-5.89, -4.617, 10.109], [-14.437, -8.31, 10.109], [-5.89, -0.924, 10.109], [-15.794, -6.463, 10.306], [-7.248, -6.463, 10.306], [-7.248, 0.923, 10.306], [-7.248, -2.77, 10.306], [-10.872, -4.616, 10.574], [-10.872, -0.923, 10.574], [-10.872, -8.31, 10.574], [-2.325, -0.923, 10.574], [-9.255, -6.469, 11.449], [-9.265, -2.77, 11.452], [-9.257, -10.16, 11.445], [-9.268, 0.921, 11.453], [-12.834, -4.613, 11.744], [-4.306, -4.617, 11.704], [-12.843, -8.318, 11.732], [-4.295, -0.932, 11.746], [-14.202, -6.464, 11.929], [-5.662, -6.471, 11.927], [-5.663, 0.912, 11.937], [-5.666, -2.77, 11.934], [-7.608, -8.321, 11.976], [-7.606, -4.617, 11.973], [-7.612, 2.762, 11.976], [-7.62, -0.924, 11.969], [-11.66, -6.474, 12.461], [-11.678, -2.736, 12.488], [-3.115, 0.915, 12.467], [-3.136, -2.799, 12.49], [-9.911, -4.625, 12.651], [-9.922, -0.925, 12.678], [-9.913, -8.316, 12.656], [-1.374, -0.923, 12.657], [-15.952, -6.47, 13.352], [-7.419, -6.475, 13.341], [-7.438, 0.911, 13.35], [-7.433, -2.761, 13.343], [-14.186, -4.617, 13.652], [-5.606, -4.625, 13.636], [-14.186, -8.313, 13.64], [-5.672, -0.933, 13.652], [-9.702, -6.471, 14.047], [-9.712, -2.808, 14.039], [-9.685, -10.16, 14.037], [-9.725, 0.954, 14.042], [-11.603, -4.622, 14.176], [-11.491, -0.925, 14.32], [-11.592, -8.318, 14.196], [-3.047, -0.924, 14.21], [-12.889, -6.47, 14.565], [-12.879, -2.756, 14.585], [-4.358, 0.916, 14.566], [-4.339, -2.787, 14.566], [-8.053, -8.317, 14.533], [-8.037, -4.626, 14.506], [-8.055, 2.768, 14.532], [-8.152, -0.93, 14.524], [-14.972, -6.478, 15.376], [-6.426, -6.456, 15.364], [-6.438, 0.919, 15.36], [-6.443, -2.779, 15.358], [-9.966, -4.658, 15.751], [-10.019, -0.935, 16.15], [-9.987, -8.308, 15.803], [-1.43, -0.902, 15.836], [-11.274, -6.468, 16.16], [-11.248, -2.834, 16.129], [-2.706, 0.932, 16.097], [-2.724, -2.735, 16.15], [-13.296, -4.631, 16.006], [-4.788, -4.599, 16.002], [-13.325, -8.302, 15.996], [-4.797, -0.952, 15.994], [-8.663, -6.477, 16.367], [-8.664, -2.786, 16.317], [-8.656, -10.16, 16.38], [-8.665, 0.916, 16.282], [-7.004, -8.309, 16.598], [-7.093, -4.63, 16.629], [-7.048, 2.752, 16.632], [-7.088, -0.913, 16.578], [-13.63, -2.714, 18.327], [-17.89, -4.624, 18.77], [-21.854, -6.483, 18.279], [-22.407, -10.154, 18.425], [-18.35, -0.562, 18.712], [-13.812, -6.483, 18.486], [-18.072, -9.097, 18.811], [-10.16, -1.446, 22.064], [-13.686, -4.109, 22.259], [-17.276, -6.678, 22.319], [-20.922, -9.207, 22.254], [-16.025, -0.916, 22.169], [-19.925, -3.596, 22.211], [-23.574, -6.231, 22.144], [-13.108, -1.164, 25.322], [-16.771, -3.802, 25.322], [-20.434, -6.44, 25.322], [-24.097, -9.078, 25.322], [-19.213, -0.636, 25.322], [-14.329, -6.968, 25.322], [-17.992, -9.606, 25.322], [-10.056, -1.428, 28.355], [-13.719, -4.066, 28.355], [-17.381, -6.704, 28.355], [-21.044, -9.342, 28.355], [-16.16, -0.9, 28.355], [-19.823, -3.538, 28.355], [-23.486, -6.176, 28.355]]}, "work_of_adhesion_is_capped": "The calculated work to part is larger than the metal's own work of cohesion, so the work of adhesion is the latter. The work to part is the interface's, and a margin of under about 0.1 J/m² doesn't settle which would break first.", "notes_on_the_results": {"warnings": ["The first layer's atoms have moved sideways against one another by 1.3 Å in rms, so that layer has turned or rearranged under the rest of the film, and the results are for that structure. In PET-MAD this placing takes 1.90 J/m² to part, against a median of 1.88 for all 16."]}, "run_times": ["search of a film's placings with PET-MAD (172 atoms): 338 s on 16 vCPUs (AMD EPYC).", "r²SCAN+rVV10 relaxation of a slab, 5 runs (28 to 172 atoms): 38 to 897 s each on 16 vCPUs (AMD EPYC, Intel Xeon)."]}